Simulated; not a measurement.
{"property": "energy of a planar fault", "host": "CdTe", "host_structure": "zinc-blende", "fault": "shifted antiphase boundary on (1 1 0)", "series": ["The shifted antiphase boundary on (1 1 0) in zinc-blende crystals", "Planar faults in zinc-blende CdTe"], "definition": "The energy is the excess over the perfect crystal, for each unit of the fault's area. The two elements change places across the boundary, and one side is shifted by 1/4[1 -1 2], so that as built no like atoms bond. As it relaxed, its two sides moved 0.8 Å sideways from the ideal structure's.", "method": "r²SCAN, with plane waves and PAW, in a periodic cell of 52 atoms with no vacuum, and two boundaries in its 61 Å. The learned potential PET-MAD relaxed 4 shaken starts, and 4 in cells doubled in the plane. r²SCAN relaxed the ideal structure, the potential's lowest and a shake of the best, with the atoms and the cell's third vector free. No atom was added or removed. The plane waves faded out smoothly about a cutoff of 390 eV, with Gaussian smearing of 0.01 eV, and energies are taken to zero width. It was relaxed on 6×4×1 k-points, and its energy is on 10×7×1. The DFT code's search for lower electronic states ran on each final structure, and included magnetic ones. HSE06, PBEsol and LDA repeated it as single points on r²SCAN's structures, at 300, 300 and 300 eV. The structures were scaled by 0.990 for PBEsol and 0.977 for LDA, which brings the pure host to that functional's own volume. HSE06 took the coarser mesh, and its energies add r²SCAN's change from that to the finer one. TASK gave band edges alone. There is no spin–orbit coupling, and no vibration or temperature. Neighbours are listed out to 3.46 Å, or to 1.22 times the nearest one's distance if that is more.", "known_errors": "Boundaries of this sort haven't been checked against measurements. Cells half as long again moved 14 faults' energies by 1.2 mJ/m² (0.5%) on average, and at most by 9 (2.5%). A search with about three times the starts changed none of 19 boundaries drawn at random.", "fault_energy_mJ_per_m2": {"r2SCAN": 261, "HSE06": 266, "PBEsol": 268, "LDA": 309}, "agreement": "The methods agree on the sign. They span 48, or 17% of their mean size.", "band_edges": {"about": "These are one-electron levels of the repeated cell, with no exciton. Each shift is from the perfect crystal's edge, aligned by the atoms' potentials midway between faults, and a narrowing over the gap means that the bands overlap. r²SCAN looked for the edges at the crystal's valleys and along lines of the plane's zone, and the other functionals took its best k-points, which are in the cell's first two reciprocal vectors. A share is a level's within 4 Å of a fault's middle, where 31% of the atoms lie. A level that the fault binds weakly or repels depends on the faults' spacing. A shift away from the gap comes from the repetition, and a lone fault has none. Against 12 measured falls of an exciton's energy at stacking faults, HSE06's narrowing had a median error of 23% (0.03 eV). It was within 15% for six of seven faults in 4H-SiC and 78% too large for the (4,1) fault, and 31 to 52% too small in GaN, ZnO and GaAs. Other boundaries' levels weren't checked. Cells half as long again moved five narrowings by 0.02 eV (14%) on average, and more than doubled 3C-SiC's, which is polar.", "HSE06": {"perfect_gap_eV": 1.512, "narrowing_eV": 0.026, "last_filled_level": {"shift_eV": 0.086, "share_near_a_fault": 0.84, "k_in_the_plane": [0.0, 0.0]}, "first_empty_level": {"shift_eV": 0.06, "share_near_a_fault": 0.26, "k_in_the_plane": [0.0, 0.0]}}, "r2SCAN": {"perfect_gap_eV": 1.173, "narrowing_eV": 0.016, "last_filled_level": {"shift_eV": 0.079, "share_near_a_fault": 0.83, "k_in_the_plane": [0.0, 0.0]}, "first_empty_level": {"shift_eV": 0.062, "share_near_a_fault": 0.27, "k_in_the_plane": [0.0, 0.0]}}, "TASK": {"perfect_gap_eV": 1.985, "narrowing_eV": 0.037, "last_filled_level": {"shift_eV": 0.095, "share_near_a_fault": 0.85, "k_in_the_plane": [0.0, 0.0]}, "first_empty_level": {"shift_eV": 0.058, "share_near_a_fault": 0.24, "k_in_the_plane": [0.0, 0.0]}}, "agreement_on_the_narrowing": "The methods agree on the sign. They span 0.021, or 80% of their mean size."}, "at_the_fault_r2SCAN": {"energy_for_each_cell_of_the_plane_meV": 494.8, "area_of_that_cell_ang2": 30.41, "on_the_coarser_mesh_mJ_per_m2": 261, "expansion_along_the_normal_ang": 0.322, "nearest_inequivalent_atoms": [{"element": "Te", "height_ang": -3.68, "neighbours_ang": "1 Cd at 2.799, 2 Cd at 2.828, 1 Cd at 2.839", "bader_charge_e": -0.6}, {"element": "Cd", "height_ang": -3.6, "neighbours_ang": "2 Te at 2.828, 1 Te at 2.835, 1 Te at 2.853", "bader_charge_e": 0.62}, {"element": "Cd", "height_ang": -1.58, "neighbours_ang": "1 Te at 2.799, 2 Te at 2.825, 1 Te at 3.020", "bader_charge_e": 0.62}, {"element": "Te", "height_ang": -1.21, "neighbours_ang": "2 Cd at 2.825, 1 Cd at 2.835, 1 Cd at 3.020", "bader_charge_e": -0.64}]}, "starts_on_the_coarser_mesh_r2SCAN": [{"start": "the ideal structure", "atoms": 52, "energy_mJ_per_m2": 261, "sideways_move_from_the_ideal_ang": 0.83, "ended": "as the one given"}, {"start": "the potential's lowest", "atoms": 52, "energy_mJ_per_m2": 261, "sideways_move_from_the_ideal_ang": 0.85}, {"start": "a shake of the best", "atoms": 52, "energy_mJ_per_m2": 261, "sideways_move_from_the_ideal_ang": 0.86}], "perfect_crystal_r2SCAN": {"space_group": "F-43m (216)", "unstrained_cell_to_which_the_indices_refer": {"a_ang": 6.558, "b_ang": 6.558, "c_ang": 6.558, "alpha": 90.0, "beta": 90.0, "gamma": 90.0}, "bulk_modulus_at_fixed_shape_and_sites_GPa": 40, "unstrained_gap_eV": 1.17, "atoms": [{"element": "Cd", "neighbours_ang": "4 Te at 2.839", "bader_charge_e": 0.62}, {"element": "Te", "neighbours_ang": "4 Cd at 2.839", "bader_charge_e": -0.62}]}, "structure_r2SCAN": {"space_group": "Pmmn (59)", "cell_ang": [[4.637, 0.0, 0.0], [0.0, 6.558, 0.0], [0.0, 0.0, 60.924]], "atoms_ang": ["Cd 2.318 3.692 0.829", "Te 0.000 5.332 0.821", "Cd 0.000 0.418 3.132", "Te 2.318 2.058 3.152", "Cd 2.318 3.690 5.481", "Te 0.000 5.330 5.446", "Cd 0.000 0.421 7.749", "Te 2.318 2.060 7.807", "Cd 2.318 3.705 10.138", "Te 0.000 5.322 10.054", "Cd 0.000 0.615 12.155", "Te 2.318 2.186 12.531", "Te 0.000 -0.546 14.943", "Cd 2.318 1.024 15.319", "Te 2.318 2.875 17.420", "Cd 0.000 4.492 17.336", "Te 0.000 -0.421 19.667", "Cd 2.318 1.219 19.725", "Te 2.318 2.866 22.028", "Cd 0.000 4.507 21.993", "Te 0.000 -0.418 24.322", "Cd 2.318 1.221 24.342", "Te 2.318 2.865 26.653", "Cd 0.000 4.504 26.645", "Te 0.000 -0.417 28.968", "Cd 2.318 1.222 28.968", "Te 2.318 2.865 31.283", "Cd 0.000 4.504 31.291", "Te 0.000 -0.418 33.614", "Cd 2.318 1.221 33.594", "Te 2.318 2.866 35.908", "Cd 0.000 4.507 35.943", "Te 0.000 -0.421 38.269", "Cd 2.318 1.219 38.211", "Te 2.318 2.875 40.516", "Cd 0.000 4.492 40.600", "Te 0.000 -0.546 42.993", "Cd 2.318 1.024 42.617", "Cd 0.000 0.615 45.781", "Te 2.318 2.186 45.405", "Cd 2.318 3.705 47.798", "Te 0.000 5.322 47.882", "Cd 0.000 0.421 50.187", "Te 2.318 2.060 50.129", "Cd 2.318 3.690 52.455", "Te 0.000 5.330 52.490", "Cd 0.000 0.418 54.804", "Te 2.318 2.058 54.784", "Cd 2.318 3.692 57.107", "Te 0.000 5.332 57.115", "Cd 0.000 0.417 59.430", "Te 2.318 2.057 59.430"]}, "run_times": ["r²SCAN relaxation of the perfect crystal, in the DFT code (2 atoms): 9 s on 8 vCPUs (AMD EPYC).", "a search of a boundary's structures on the learned potential PET-MAD (52 atoms): 57 s on 16 vCPUs (AMD EPYC).", "r²SCAN relaxation of a fault, with single points of it and of the perfect crystal, in the DFT code (52 atoms): 2,092 s on 16 vCPUs (Intel Xeon).", "HSE06 single points on r²SCAN's structures, in the DFT code (52 atoms): 2,286 s on 16 vCPUs (AMD EPYC 9755).", "PBEsol search for the perfect crystal's volume, in the DFT code (2 atoms): 4 s on 8 vCPUs (AMD EPYC).", "PBEsol single points on r²SCAN's structures, in the DFT code (52 atoms): 267 s on 16 vCPUs (Intel Xeon 6975P-C).", "LDA search for the perfect crystal's volume, in the DFT code (2 atoms): 3 s on 8 vCPUs (AMD EPYC).", "LDA single points on r²SCAN's structures, in the DFT code (52 atoms): 503 s on 16 vCPUs (Intel Xeon Platinum 8488C).", "TASK single points on r²SCAN's structures, in the DFT code (52 atoms): 496 s on 32 vCPUs (AMD EPYC 9755)."]}